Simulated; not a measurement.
{"formula": "Ca4TcN5", "space_group": "I4", "property": "band gap", "method": {"name": "HSE06, without phonons or spin–orbit coupling, but for the values that name the coupling", "program": "dft", "known_error": "In our tests on 150 semiconductors to which it gave 1 to 4 eV, HSE06 missed the measured gap by 0.3 eV on average, and was up to about 1 eV too narrow in ionic ones."}, "notes": ["HSE06's band edges were sought on its k-mesh, at points where the ground state's bands lie at or near their edges, and where its own levels pointed to a narrower gap. So a place that symmetry doesn't fix is usually taken from those bands, and is only rough.", "Coordinates of k are in the reciprocal axes of the conventional cell."], "values": {"band_gap_eV": 1.94, "gap_type": "indirect", "valence_top_at": "near k = (0, 0, 0.07)", "conduction_bottom_at": "near k = (0.67, 0, 0.33)", "least_direct_gap_eV": 2.07, "least_direct_gap_at": "near k = (0.1, 0.65, 0)", "band_gap_with_spin_orbit_eV": 1.91}, "structure": {"cell": {"a": 7.4, "c": 5.04}, "sites": [["Ca", "8c", 0.1062, 0.3015, 0], ["Tc", "2a", 0, 0, 0.435], ["N", "2a", 0, 0, 0.0847], ["N", "8c", 0.0825, 0.2546, 0.5065]], "relaxed_in": "r²SCAN", "starting_structure": "a calculated one from the Alexandria database"}, "ground_state": {"method": "r²SCAN", "program": "dft", "energy_above_hull_meV_per_atom": 1, "band_gap_eV": 1.31, "magnetic_order": "none"}, "notes_on_the_results": {"notes": ["The gap with spin–orbit coupling is HSE06's, less the 0.03 eV that the coupling takes from the gap in r²SCAN on this structure."]}, "run_times": {"this_property": ["HSE06 single point with band energies (10 atoms, 6×6×6 k-mesh, bands at 4 k-points): 60 s on 16 vCPUs (Intel Xeon).", "r²SCAN+SOC single point with band energies (10 atoms, 81 k-points, with a search for the band edges over many further k-points): 14 s on 16 vCPUs (Intel Xeon).", "Together these used 20 vCPU-minutes.", "Of these, the runs added for a study of the band edges with spin–orbit coupling (methods run: r²SCAN+SOC) used 3.7 vCPU-minutes.", "A calculation may also rest on runs that weren't added for it."]}}